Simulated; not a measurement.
{"formula": "Sr3ScTa2O9", "space_group": "P-3m1", "property": "optical response and colour of a metal", "method": {"name": "r²SCAN", "program": "dft", "known_error": "In our tests on 21 metals, its reflectance near 633 nm missed the measured one by 4 percentage points in the median, but by 19 to 28 in copper, TiN and AuAl₂, and in an earlier test by 38 in VN."}, "notes": ["The spectrum is that of independent particles, without local fields or spin–orbit coupling. The free electrons' damping isn't calculated, but taken as 0.1 eV. The transitions between bands are smeared by 0.1 eV, and their lifetimes, which would smooth peaks and dips, are left out.", "A reflectance is a flat surface's at normal incidence, and the colour is that of its mirror reflection in daylight. They and ε are means over polarisations. The film is free-standing and has that mean ε, and the sunlight is AM1.5G. The sphere is far smaller than the wavelength, and a value for a range is a mean over photon energy. The dip is the lowest clear local minimum from 390 to 750 nm, and its place is only rough.", "The lowest plasmon is taken as the first energy at which ε₁ rises through zero with an ε₂ under 2, or under 5 if that zero is sharp. The strongest peak of energy loss can lie far higher."], "values": {"unscreened_plasma_energy_of_free_electrons_eV": 3.01, "least_unscreened_plasma_energy_over_polarisations_eV": 2.93, "polarisation_of_plasmon_and_onset": "none, as they are those of the mean ε", "lowest_plasmon_eV": 1.42, "interband_onset_eV": null, "width_of_clear_window_above_plasmon_eV": 3.59, "reflectance_percent": {"450 nm": 8, "550 nm": 4, "633 nm": 4, "650 nm": 3}, "permittivity_at_633_nm": {"ε1": 2.0, "ε2": 0.56}, "dip_in_reflectance": {"wavelength_nm": 720, "reflectance_percent": 2}, "interband_ε2": {"0.5 eV": 0.4, "0.75 eV": 0.09, "1 eV": 0.04, "1.25 eV": 0.15, "1.5 eV": 0.43, "2 eV": 0.5, "3 eV": 0.06, "5 eV": 0.94}, "colour_CIELAB": {"L*": 26, "a*": 4, "b*": -12, "C*": 13}, "sunlight_absorbed_by_an_opaque_piece_percent": 70, "daylight_through_a_10_nm_film_percent": 94, "width_of_hyperbolic_range_eV": 0.0, "absorption_of_a_small_sphere_in_water_um2_per_um3": {"400 to 700 nm": 2.4, "700 to 1350 nm": 27}, "mean_interband_ε2_from_800_to_2500_nm": 0.17}, "structure": {"cell": {"a": 5.718, "c": 6.999}, "sites": [["Sr", "1a", 0, 0, 0], ["Sr", "2d", "1/3", "2/3", 0.34], ["Sc", "1b", 0, 0, 0.5], ["Ta", "2d", "1/3", "2/3", 0.8314], ["O", "3e", 0.5, 0, 0], ["O", "6i", 0.1701, 0.8299, 0.6726]], "relaxed_in": "r²SCAN", "starting_structure": "a calculated one from the Alexandria database"}, "ground_state": {"method": "r²SCAN", "program": "dft", "energy_above_hull_meV_per_atom": 41, "magnetic_order": "none"}, "notes_on_the_results": {"notes": ["The free electrons' plasma energy is 3.01 eV (3.0 across c and 2.9 along c). With the transitions between bands, the lowest plasmon lies at 1.42 eV, where the mean ε₁ rises through zero and ε₂, with the free electrons' part, is 0.68. By axis, the lowest plasmons are: 1.48 eV across c and 1.30 eV along c.", "Up to 8 eV, the mean ε₂ of the transitions between bands has local peaks of 0.65 at 2.1 eV, 5.5 at 6.5 eV and 6.8 at 7.2 eV. It is already over 1 at 0.3 eV, the lowest energy that is looked at, so no onset is given. But it falls under 1 higher up. Counting only energies below 5 eV, it stays there longest from 0.39 eV, and that stretch ends at 5.02 eV. It stays under 1 from the plasmon up to 5.02 eV, which is a clear window of 3.59 eV.", "Between 0.5 and 5 eV, a small sphere of it in water absorbs with its most prominent peak at 1.11 eV, where its cross-section for each volume is 124 μm² per μm³ and ε is −3.5 + 0.71i for the polarisation that absorbs most. The sphere's plasmon needs ε₁ near −3.5 and a small ε₂.", "From 1.31 eV to 1.47 eV, ε₁ is negative for one polarisation and positive for another. But to count as hyperbolic it has to be larger in size than ε₂ in both, and no such range is 0.05 eV wide. Within that stretch it comes nearest at 1.43 eV, where ε is −0.31 + 0.45i across c and 0.71 + 1.1i along c.", "The remaining notes are on the crystal's structure and ground state.", "The ground state's Fermi level lies about 0.6 eV above a gap of about 3.6 eV, with 1 electron between them for every 15 atoms."]}, "run_times": {"this_property": ["r²SCAN single point with independent-particle optics (15 atoms, 448 k-points, 156 bands, k·p interpolation between the k-points): 2.1 min on 4 vCPUs (AMD EPYC)."]}}